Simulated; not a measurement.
{"formula": "AgGaTe2", "space_group": "I-42d", "property": "the electronic and static permittivities, Born charges and optical vibrations at Γ", "method": {"name": "the dielectric response, starting from the crystal as relaxed in HSE06", "program": "our DFT code", "as_run": ["Our DFT code calculated the response to a field and the vibrations at Γ by perturbation theory in HSE06, for the relaxed crystal. The force constants come from a coarser k-mesh than usual, and are corrected by the change that r²SCAN shows between the two."], "in_general": "Perturbation theory gives the electronic permittivity and, except in most magnets, the Born charges. Where it can't take the ground state's functional, another stands in. Harmonic vibrations give the ions' part. Against measurements, r²SCAN's electronic permittivity was typically 5% off (HSE06's 2%), at worst 31% high or 66% low, and the top frequency 3%. Across 120 crystals, r²SCAN's static permittivity was typically 4% off below 20, and 21% above. Our DFT code gives the electrons' response and force constants. A repeat uses VASP. Our own scripts take slopes where runs give only forces or Berry phases, impose symmetry and sum rules, find the modes, and apply Gonze and Lee's formulas."}, "notes": ["Our DFT code calculated the response to a field and the vibrations at Γ by perturbation theory in HSE06, for the relaxed crystal. The force constants come from a coarser k-mesh than usual, and are corrected by the change that r²SCAN shows between the two."], "caution": "Some of these results are doubtful; see the notes after them.", "structure": {"cell": {"a": 6.38, "c": 12.142}, "sites": [["Ag", "4a", 0, 0, 0], ["Ga", "4b", 0, 0, 0.5], ["Te", "8d", 0.2711, 0.25, 0.125]], "relaxed_in": "HSE06", "starting_structure": "a measured one from the Crystallography Open Database"}, "values": {"electronic_permittivity": null, "static_permittivity": null, "refractive_index": null, "birefringence": null, "lowest_optical_vibration_at_Γ_in_cm⁻¹": null, "highest_vibration_at_Γ_without_the_longitudinal_shift_in_cm⁻¹": null, "highest_vibration_at_Γ_with_the_longitudinal_shift_in_cm⁻¹": null}, "notes_on_the_results": {"notes": ["This tool's values are printed only as calculated, and are too unsure to count as results. The response to a field didn't converge with the k-points of our usual mesh, and no finer one was run.", "Electronic permittivity ε∞, with the ions held: 7.98 in the plane of a and b and 8.06 along c, with a mean of 8.00. Well below the gap and above the vibrations, the mean gives a refractive index of 2.829, and the birefringence is 0.015, with the higher index for a field along c.", "Born charges in e, as means over directions: Ag +1.15, Ga +2.65, Te −1.90 (principal values −2.57, −1.69 and −1.43).", "Static permittivity, with the ions free and the cell held: 10.1 in the plane of a and b and 10.6 along c, with a mean of 10.3. Of the 2.27 that the ions add to the mean, 0.58 comes from the vibration at 204 cm⁻¹ (kinetic energy 77% Ga and 23% Te), 0.51 from that at 196 cm⁻¹ (56% Ga and 44% Te) and 0.39 from that at 195 cm⁻¹ (60% Ga and 40% Te). The lowest vibration that adds 0.1 or more is at 110 cm⁻¹ (57% Ag, 31% Te and 13% Ga), and adds 0.26. The polar vibrations' mean frequency, weighted by what each adds and taken over inverse squares, is 159 cm⁻¹. That leaves out those under 110 cm⁻¹, which together add only 0.06.", "Optical vibrations at Γ, without the longitudinal shift, in cm⁻¹: 33* (×2), 54*, 58, 69* (×2), 110* (×2), 119, 126, 127, 128*, 130* (×2), 142, 195* (×2), 196*, 202, 204* (×2). Those marked * are infrared-active. The lowest one's kinetic energy is 55% Ag and 40% Te, and the highest one's 77% Ga and 23% Te. With the field that a long polar wave brings, the highest frequency in any direction is 220 cm⁻¹, and that vibration's kinetic energy is 71% Ga and 29% Te."], "on_the_method": {"caveats": ["This tool's values are printed only as calculated, and are too unsure to count as results."]}}, "run_times": {"this_calculation": ["Our DFT code, HSE06 DFPT Γ-point phonons with their ground state (8 atoms, 3×3×3 k-mesh): 5.3 min on 16 vCPUs (AMD EPYC).", "Our DFT code, r²SCAN DFPT Γ-point phonons with their ground state (8 atoms, 3×3×3 k-mesh): 1.7 min on 4 vCPUs (AMD EPYC).", "Our DFT code, r²SCAN DFPT Γ-point phonons with their ground state (8 atoms, 147 k-points): 3.5 min on 16 vCPUs (Intel Xeon).", "Our DFT code, HSE06 single point (8 atoms, 32 k-points): 27 s on 16 vCPUs (AMD EPYC).", "Our DFT code, HSE06 DFPT permittivity and Born charges with their ground state (8 atoms, 32 k-points): 11 min on 16 vCPUs (AMD EPYC).", "Our DFT code, r²SCAN DFPT permittivity and Born charges with their ground state (8 atoms, 32 k-points): 93 s on 4 vCPUs (AMD EPYC).", "Our DFT code, r²SCAN DFPT permittivity and Born charges with their ground state, 2 runs (8 atoms): 4.2 min (147 k-points, 320-point k-mesh for the field's response in a reduced basis) and 13 min (600 k-points, 720-point k-mesh for the field's response in a reduced basis) on 16 vCPUs (Intel Xeon).", "Together these used 10 vCPU-hours."]}}